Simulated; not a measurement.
{"material": "amorphous Si₅₇B₂₅P₁₈ oxide", "nominal_atomic_percent": {"B": 8.43, "O": 66.27, "P": 6.07, "Si": 19.22}, "how_its_cells_were_made": "The learned potential PET-MAD-S 1.6 cooled 6 melts of about 99 atoms (starting temperature 4400 to 4500 K) at 120 K/ps, with its pressure corrected to DFT's, to 45% of their starting temperature, and then to 300 K in a few ps. VASP, in r²SCAN+rVV10 without spin, then relaxed each glass's atoms and volume at 0 K. Springs kept the hot anions from pairing. So fast a quench leaves more disorder than a real glass has, and the composition may really crystallise or unmix.", "cell": "Number 4 of 6. One cell's values scatter about the glass's.", "atoms_in_the_cell": {"B": 8, "O": 65, "P": 6, "Si": 19}, "structure": {"method": "A learned potential's quench, last relaxed in r²SCAN+rVV10 by our DFT code.", "cubic_cell_side_angstrom": 11.298, "positions_angstrom": {"B": [[6.53, 2.31, 7.36], [10.03, 1.62, 4.09], [9.77, 8.51, 7.0], [5.02, 4.57, 3.51], [4.78, 4.65, 9.65], [2.8, 1.19, 4.93], [0.52, 2.21, 10.48], [4.41, 8.67, 2.29]], "O": [[1.7, 10.22, 9.11], [6.86, 2.04, 6.07], [3.74, 4.23, 3.42], [3.26, 8.95, 3.05], [8.68, 1.45, 4.27], [10.58, 2.81, 4.41], [2.56, 4.97, 1.11], [9.91, 5.29, 6.07], [7.29, 6.97, 2.32], [9.14, 6.91, 4.25], [5.91, 3.89, 9.88], [5.84, 6.36, 0.3], [8.41, 3.66, 10.42], [10.8, 7.93, 6.24], [4.62, 6.04, 6.28], [0.96, 9.83, 3.83], [0.55, 8.02, 9.11], [9.83, 9.64, 7.73], [4.85, 5.8, 8.89], [6.83, 1.65, 10.37], [1.58, 5.88, 10.22], [3.03, 1.03, 8.46], [4.83, 7.28, 2.54], [2.95, 2.49, 1.69], [10.42, 3.18, 7.55], [4.58, 10.82, 7.05], [1.12, 3.35, 10.93], [7.72, 10.84, 8.98], [0.39, 1.13, 6.71], [11.09, 1.35, 11.26], [3.53, 1.73, 5.95], [6.93, 5.05, 6.8], [0.23, 5.55, 8.04], [10.85, 10.07, 10.25], [2.9, 9.11, 5.69], [10.75, 0.6, 3.59], [4.15, 10.51, 10.08], [4.26, 0.28, 1.2], [4.43, 8.97, 0.92], [8.84, 0.1, 11.29], [6.55, 6.68, 4.86], [4.57, 8.24, 7.63], [7.59, 8.96, 4.11], [5.55, 9.65, 2.88], [6.41, 10.54, 0.01], [0.97, 4.1, 5.87], [5.63, 4.4, 4.74], [5.51, 9.16, 5.36], [1.69, 0.28, 2.08], [9.78, 0.93, 8.37], [7.47, 2.77, 8.25], [3.59, 4.16, 10.12], [6.59, 11.25, 4.45], [5.3, 2.0, 7.83], [0.59, 1.98, 9.1], [3.15, 11.28, 4.41], [1.59, 8.92, 11.29], [8.64, 7.71, 6.8], [1.21, 4.05, 3.17], [2.31, 0.87, 10.93], [1.8, 1.93, 4.4], [5.77, 5.02, 2.45], [2.55, 6.67, 7.87], [10.76, 10.45, 1.52], [8.29, 11.18, 6.41]], "P": [[5.88, 6.44, 1.75], [6.26, 9.77, 4.18], [0.89, 9.24, 10.05], [11.01, 1.75, 7.85], [7.23, 3.08, 9.79], [6.02, 5.51, 5.77]], "Si": [[2.55, 9.76, 4.21], [8.9, 10.94, 7.89], [2.58, 3.93, 2.33], [2.21, 4.56, 10.88], [0.84, 3.22, 4.51], [0.4, 10.91, 2.76], [4.16, 6.67, 7.74], [4.82, 10.36, 0.26], [9.63, 6.83, 5.79], [4.3, 9.35, 6.48], [7.45, 0.14, 10.48], [1.24, 6.55, 8.8], [2.81, 0.97, 1.19], [4.11, 1.06, 7.28], [11.07, 4.53, 6.89], [7.65, 7.33, 3.85], [2.82, 0.0, 9.66], [7.65, 0.87, 5.32], [10.41, 11.17, 0.11]]}}, "density": {"method": "The volume that VASP's r²SCAN+rVV10 gave after the learned potential's quench.", "known_error": "It was 4% from the measured density (root mean square) in 45 oxide glasses and dense films.", "g_per_cm3": 2.13}, "thermal_conductivity": {"method": "Calculated by the harmonic theory of Allen and Feldman, in r²SCAN+rVV10 without spin, by our plane-wave PAW DFT code. That relaxed the cell's atoms again at its volume, to 0.003 eV/Å, and found its force constants by perturbation theory, at 500 eV and Γ. They were interpolated to 4×4×4 wavevectors, with the long-ranged forces of the Born charges. A mode's diffusivity sums its couplings to the others by the heat flux, and we gave that sum's delta function a Gaussian's standard deviation of 1.7 meV, which is four spacings of the lower half of the modes. The modes have Bose–Einstein statistics, and the structure is frozen at every temperature. Anharmonicity, the long free paths of sound waves, any electrons' heat and a film's interfaces are left out.", "known_error": "It usually reads low, and it failed its check on films. For about 55 bulk oxide glasses at room temperature, it gave a median 0.8 of the measured value, and 0.65 to 1.1 for eight in ten. About a quarter of those were measured as diffusivities, which we multiplied by our own heat capacities. For 19 oxide and nitride films the median was 0.8 too, but that range was 0.5 to 1.6, and it predicted the changes between one laboratory's films no better than assuming none. In–Zn and In–Ga–Zn oxides read 0.45 to 0.75, and no oxide of Hf or Zr could be checked. Other temperatures are nearly unchecked, and the cold values can be much lower still, as Si₃N₄'s was at 100 K.", "at_300_k_w_per_m_k": 0.661, "along_x_y_and_z_at_300_k_w_per_m_k": [0.692, 0.699, 0.592], "by_temperature_w_per_m_k": {"100 K": 0.333, "150 K": 0.456, "200 K": 0.545, "250 K": 0.61, "300 K": 0.661, "400 K": 0.733, "500 K": 0.781, "600 K": 0.814}}, "dielectric_response": {"method": "Perturbation theory in r²SCAN+rVV10 by our DFT code, on a shifted 2×2×2 mesh, with the ions' part from the harmonic modes at Γ. One soft mode can dominate that part in a cell.", "known_error": "These weren't themselves checked against measurements. In 356 oxide cells both constants were a median 2% above those of a method in VASP, whose static constant erred by about 25% against measured oxides. That one was 1.6 to 1.8 times too high for five of nine films with much La or Zr, and only 0.4 to 0.6 of the four highest measured constants, those of Nb₂O₅, SrTa₂O₆, LaLuO₃ and a bismuth borate.", "electronic_dielectric_constant": 2.12, "static_dielectric_constant": 3.77, "mean_born_charges_e": {"B": 2.32, "O": -1.54, "P": 3.34, "Si": 3.23}}, "run_times": ["r²SCAN+rVV10 relaxation, perturbation theory with a field and Allen–Feldman sums in our DFT code (98 atoms): 369 s on 16 vCPUs (AMD EPYC)."]}